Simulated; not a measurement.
{"reaction": "[NiF(H₂O)₅]⁺ + F⁻ ⇌ [NiF₂(H₂O)₄] + H₂O", "what": "Binding of F⁻, to give Ni(II) with 2 × fluoride, at a net charge of 0", "ligand": {"name": "fluoride", "as_a_neutral_molecule": "HF", "SMILES_without_its_movable_protons,_and_with_its_donors_numbered": "[F-:1]"}, "about": "An equilibrium in water at 25 °C and infinite dilution, of the sort that decides what wet etches, cleans and polishes dissolve and keep in solution. A complex here has one central atom, and is given in its lowest form found, with whatever number of bound waters that has. Ions and ligands are crossed to fill series, so many of these species would really precipitate, polymerise or react further, or form too slowly to be seen, and none of that is considered.", "series": ["Binding of F⁻, to give M(II) with 2 × fluoride, at a net charge of 0", "Binding of L, with a charge of −1, to give Ni(II) with 2 × L, at a net charge of 0", "Binding of F⁻, to give Ni(II) with n × fluoride, at a net charge of +2 − n"], "method": {"solvent": "There are two models of the water, both inside a continuum. The fuller one gives each solute 12 explicit outer waters, beyond any that are bound to its centre. The other has no outer waters. The continuum has no hydrogen bonds, and hydrates small or highly charged ions too weakly, so without outer waters a reaction that neutralises charge is often too favourable by many powers of ten.", "structures": "The learned potential OrbMol-v2, with a cheap continuum and corrections from DFT, searched the number of bound waters, the donors, the protons' places, the shape and the conformation. The lowest forms were then relaxed in B3LYP-D4 by PySCF, in C-PCM water with SMD's radii, with def2-SVP on H to F, def2-TZVP on heavier atoms (less the main groups' f functions), and diffuse functions on N, chalcogens and halogens. They were ranked by their free energy in ωB97M-V, the main method, less 8 kJ/mol for each bound water, which is our estimate of its gain from outer waters. The lowest was given outer waters, as were any close second and any likely form with one or two more bound waters, which may last only among outer ones. The lowest of those was then taken, by that method and the potential's vibrations, or by DFT's own where those were in doubt. It's used in every method. The model with no outer waters uses the form from which that cluster was begun, which needn't be its own lowest. Except under its clusters, a species is described below as it is with no outer waters.", "outer_waters": "The learned potential searched about 250 arrangements of the outer waters on that form, and B3LYP-D4 relaxed the whole of the likeliest cluster in which the solute keeps its protons and ligands. Its vibrations are from one-sided differences of DFT's forces, less the potential's estimate of their anharmonic error. A solute X has the chemical potential of X(H₂O)₁₂, less that of (H₂O)₁₂ at a twelfth of the liquid's concentration. One minimum so stands for the liquid's many arrangements. Bound waters may come off as it relaxes, which leaves more than 12 outer ones, and those further ones are subtracted at water's own chemical potential. The solute's conformation isn't searched again among the waters, so it may keep an inner hydrogen bond that they would really open. A free ligand, or an ion with only water's ligands, usually has the mean of two or three independent searches. Any CCSD(T) value with outer waters is ωB97M-V's, plus what CCSD(T) changes in the reaction without them, in which each proton is for this counted as H₃O⁺ less H₂O. There is none if a species has another form among the waters.", "free_energies": "All methods share the terms for nuclear motion: a rigid rotor with B3LYP-D4's unscaled harmonic vibrations, from differences of its forces, with Grimme's free-rotor entropy for modes under about 100 cm⁻¹. Small imaginary wavenumbers, which waters' nearly free turns often give, count as real. The terms include the spin's multiplicity and the symmetry number, which for a complex and its clusters is that of its donors on the nearest ideal polyhedron, halved if it's chiral and its ligand isn't. A linear complex has the whole molecule's, if that is larger. Other forms, conformers and orbital degeneracy aren't counted. Solutes are at 1 mol/L, and water is the pure liquid.", "energies": "Final energies are single points by PySCF, in the def2-TZVPD basis with density fitting, in SMD's continuum of water at 25 °C, with SMD18's radii for Br and I and at least 2 Å for each metal. Elements past Kr have def2's scalar-relativistic core potentials, and there is no other relativity, no spin–orbit coupling and no counterpoise correction. The second continuum is C-PCM, with 1.2 times the van der Waals radii (1.32 Å for H, and at least 2.4 Å for metals) and no surface tensions. The values in a vacuum are on the same structures. There most ions with two or more negative charges don't bind their last electrons, which only the basis holds in. Open shells are unrestricted. Several fillings of the centre's open shell were tried where its levels lie close.", "water": "With outer waters, a water molecule's chemical potential is the step from (H₂O)₁₂ to (H₂O)₁₃, by the means of about 16 searches of each. Without them, it's that of one molecule in the continuum, at 55.34 mol/L.", "properties": "Charges, spins and Wiberg's bond orders are of ωB97M-V's orbitals in SMD, in intrinsic atomic orbitals that are built on the free atoms' Hartree–Fock orbitals. The frontier levels are that calculation's too, where the lowest empty one is often a diffuse state, and the dipole is about the centre of mass.", "tests": "Of 464 species that were searched again with twice the starts, 13 came out over 14 kJ/mol lower with outer waters, which is 2.5 powers of ten in a constant, and 13 as much higher. The largest fall was 25 kJ/mol. Of 925 searches of outer waters on ions that had several, 1 ended over 25 kJ/mol above their middle one, or the lower of two. Such a stray is left out, but wouldn't be noticed in a complex with a ligand, which nearly always has only one. In 189 reactions with no outer waters, ωB97M-V/def2-QZVPPD was 2.9 kJ/mol from the main method on average (4.2% of their free energies' mean size). In 189 reactions with no outer waters, ωB97M-V by Psi4 was 0.9 kJ/mol from the main method on average (1.3% of their free energies' mean size).", "runs": "The runs below include those on rival forms, whose warnings needn't apply to the forms that are used."}, "results": [{"model": "with 12 outer waters", "equation": "[NiF(H₂O)₅]⁺ + F⁻ ⇌ [NiF₂(H₂O)₄] + H₂O", "known_error": "Against 553 binding constants that were measured, or follow from measured constants, ωB97M-V's values with 12 outer waters were 2.5 powers of ten off on average (50% of their mean size), with a mean error of +1.8. The other methods' average misses were: PBE0-D3(BJ) 3.3, r²SCAN-D4 2.9, CCSD(T) 2.5 (on 131). Between like-charged cases that differ only in the ion or the ligand, the 2741 changes were off by 67% of their measured mean size, and 92% of the 1754 of a power of ten or more had the right sign. Within one oxidation state, the 2708 changes were off by 67% of their measured mean size, and 92% of the 1736 of a power of ten or more had the right sign. The check of ωB97M-V, whose marks were 2 powers of ten, 50% and 85%, was missed. For the 270 with a ligand that we class, like this one, as binding by one donor, the mean error was +0.3, with a standard deviation of 1.9. For the 47 with this case's charges, the mean error was +0.0, with a standard deviation of 2.1. For the 43 with this ion, the mean error was +3.4, with a standard deviation of 2.5. For the 44 with this ligand, the mean error was +0.1, with a standard deviation of 1.5.", "scatter": "Independent searches of one solute's outer waters scatter by about 6 kJ/mol, which here is a standard deviation of about 1.5 in the value.", "log₁₀ K of binding": {"ωB97M-V": -1.4, "PBE0-D3(BJ)": -1.7, "r²SCAN-D4": -1.0}, "agreement": "The 3 methods agree in sign, and span 0.7, or 50% of ωB97M-V's value. They share the structures and the model of the water, whose errors aren't in that spread."}, {"model": "with no outer waters", "equation": "[NiF(H₂O)₅]⁺ + F⁻ ⇌ [NiF₂(H₂O)₄] + H₂O", "known_error": "Against 553 binding constants that were measured, or follow from measured constants, ωB97M-V's values with no outer waters were 9.3 powers of ten off on average (185% of their mean size), with a mean error of +9.3. The other methods' average misses were: PBE0-D3(BJ) 10.0, r²SCAN-D4 10.1, LC-ωPBE-D3(BJ) 10.4, CCSD(T) 9.1 (on 188). Between like-charged cases that differ only in the ion or the ligand, the 2741 changes were off by 121% of their measured mean size, and 93% of the 1754 of a power of ten or more had the right sign. Within one oxidation state, the 2708 changes were off by 120% of their measured mean size, and 93% of the 1736 of a power of ten or more had the right sign. The check of ωB97M-V, whose marks were 2 powers of ten, 50% and 85%, was missed. For the 270 with a ligand that we class, like this one, as binding by one donor, the mean error was +6.9, with a standard deviation of 5.1. For the 47 with this case's charges, the mean error was +7.4, with a standard deviation of 4.2. For the 43 with this ion, the mean error was +9.3, with a standard deviation of 5.4. For the 44 with this ligand, the mean error was +14.4, with a standard deviation of 3.7.", "log₁₀ K of binding": {"ωB97M-V": 10.4, "PBE0-D3(BJ)": 10.2, "r²SCAN-D4": 11.4, "LC-ωPBE-D3(BJ)": 9.6}, "agreement": "The 4 methods agree in sign, and span 1.8, or 17% of ωB97M-V's value. They share the structures and the model of the water, whose errors aren't in that spread.", "in_another_continuum": {"ωB97M-V in C-PCM": 10.9}}], "free_energy's_parts_kJ_per_mol": {"ωB97M-V energy in a vacuum": -512.9, "ωB97M-V SMD solvation": 461.8, "B3LYP-D4 nuclear motion, with spin and symmetry": -8.3, "total with no outer waters": -59.4, "ωB97M-V change to the model with outer waters": 67.3, "total with 12 outer waters": 7.9}, "species": [{"species": "[NiF(H₂O)₅]⁺", "spin": "triplet", "spins_tried": ["triplet"], "ωB97M-V_⟨S²⟩": 2.003, "coordination_number": 6, "shape": "octahedral", "opposite_each_other": ["F and H₂O", "H₂O and H₂O", "H₂O and H₂O"], "bonds_to_the_centre": [{"donor": "F", "B3LYP-D4_lengths_Å": [1.946], "ωB97M-V_bond_orders": [0.22]}, {"donor": "H₂O", "B3LYP-D4_lengths_Å": [2.104, 2.106, 2.107, 2.112, 2.112], "ωB97M-V_bond_orders": [0.15, 0.16, 0.15, 0.16, 0.15]}], "ωB97M-V_charges_e": {"Ni": 1.42, "F": -0.85, "H₂O, on average": 0.09}, "ωB97M-V_spin_on_the_centre": 1.79, "most_positive_proton": {"on": "O", "ωB97M-V_charge_e": 0.434, "B3LYP-D4_bond_length_Å": 0.971}, "ωB97M-V_levels_eV": {"highest filled": -10.539, "lowest empty": 0.488}, "ωB97M-V_dipole_D": 8.27, "ωB97M-V_SMD_solvation_energy_kJ_per_mol": -361.5, "B3LYP-D4_zero_point_energy_kJ_per_mol": 327.8, "symmetry_number": 4, "searched": {"relaxations by the learned potential": 264, "constitutions ranked by DFT": 13, "forms that DFT began to relax": 7}, "its_clusters_with_outer_waters": [{"hydrogen_bonds_given_to_the_outer_waters": 10, "hydrogen_bonds_taken_from_them": 5, "ωB97M-V_charge_on_them_e": 0.37, "B3LYP-D4_bonds_to_the_centre_Å": {"F": [2.068], "H₂O": [2.069, 2.091, 2.102, 2.109, 2.126]}, "ωB97M-V_chemical_potential_less_that_with_no_outer_waters_kJ_per_mol": -46.1}]}, {"species": "F⁻", "spin": "singlet", "ωB97M-V_most_negative_donor's_charge_e": -1.0, "ωB97M-V_levels_eV": {"highest filled": -10.196, "lowest empty": 3.901}, "ωB97M-V_dipole_D": 0.0, "ωB97M-V_SMD_solvation_energy_kJ_per_mol": -358.7, "B3LYP-D4_zero_point_energy_kJ_per_mol": 0.0, "symmetry_number": 1, "its_clusters_with_outer_waters": [{"hydrogen_bonds_given_to_the_outer_waters": 0, "hydrogen_bonds_taken_from_them": 5, "ωB97M-V_charge_on_them_e": -0.36, "ωB97M-V_chemical_potential_less_that_with_no_outer_waters_kJ_per_mol": -73.5}, {"hydrogen_bonds_given_to_the_outer_waters": 0, "hydrogen_bonds_taken_from_them": 4, "ωB97M-V_charge_on_them_e": -0.35, "ωB97M-V_chemical_potential_less_that_with_no_outer_waters_kJ_per_mol": -68.4}, {"hydrogen_bonds_given_to_the_outer_waters": 0, "hydrogen_bonds_taken_from_them": 4, "ωB97M-V_charge_on_them_e": -0.33, "ωB97M-V_chemical_potential_less_that_with_no_outer_waters_kJ_per_mol": -70.5}]}, {"species": "[NiF₂(H₂O)₄]", "spin": "triplet", "spins_tried": ["triplet"], "ωB97M-V_⟨S²⟩": 2.003, "coordination_number": 6, "shape": "octahedral", "opposite_each_other": ["F and H₂O", "F and H₂O", "H₂O and H₂O"], "bonds_to_the_centre": [{"donor": "F", "B3LYP-D4_lengths_Å": [1.97, 1.972], "ωB97M-V_bond_orders": [0.21, 0.21]}, {"donor": "H₂O", "B3LYP-D4_lengths_Å": [2.134, 2.134, 2.135, 2.135], "ωB97M-V_bond_orders": [0.14, 0.14, 0.14, 0.14]}], "ωB97M-V_charges_e": {"Ni": 1.42, "F, on average": -0.86, "H₂O, on average": 0.07}, "ωB97M-V_spin_on_the_centre": 1.79, "most_positive_proton": {"on": "O", "ωB97M-V_charge_e": 0.429, "B3LYP-D4_bond_length_Å": 0.971}, "ωB97M-V_levels_eV": {"highest filled": -10.11, "lowest empty": 0.619}, "ωB97M-V_dipole_D": 13.82, "ωB97M-V_SMD_solvation_energy_kJ_per_mol": -227.6, "B3LYP-D4_zero_point_energy_kJ_per_mol": 264.1, "symmetry_number": 2, "searched": {"relaxations by the learned potential": 264, "constitutions ranked by DFT": 14, "forms that DFT began to relax": 6}, "other_forms": [{"form": "[NiF₂(H₂O)₃]", "spin": "triplet", "shape": "square pyramidal", "donors": {"F": 2, "H₂O": 3}, "free_energy_above_it_with_no_outer_waters_kJ_per_mol": {"ωB97M-V": 13.8, "PBE0-D3(BJ)": 9.2, "r²SCAN-D4": 18.2, "LC-ωPBE-D3(BJ)": 8.2}}], "B3LYP-D4_harmonic_wavenumbers_cm⁻¹": "55 67 93 97 107 117 125 136 143 146 176 181 194 243 254 300 310 397 414 438 445 471 482 524 541 550 558 1575 1576 1578 1581 3744 3747 3748 3749 3819 3822 3822 3823", "B3LYP-D4_atoms_Å": "Ni 0.000 0.000 0.000; F 1.591 -0.953 -0.662; F -0.928 -1.533 0.823; O 0.764 1.748 -0.956; O -1.578 1.208 0.779; O -1.102 -0.408 -1.782; O 1.095 0.420 1.785; H 1.639 1.501 -1.298; H 0.929 2.491 -0.354; H -2.121 1.644 0.101; H -2.175 0.572 1.207; H -1.697 -1.139 -1.545; H -1.690 0.313 -2.059; H 2.001 0.110 1.619; H 1.186 1.365 1.985", "its_clusters_with_outer_waters": [{"hydrogen_bonds_given_to_the_outer_waters": 8, "hydrogen_bonds_taken_from_them": 7, "ωB97M-V_charge_on_them_e": 0.0, "B3LYP-D4_bonds_to_the_centre_Å": {"F": [2.03, 2.047], "H₂O": [2.08, 2.105, 2.106, 2.137]}, "ωB97M-V_chemical_potential_less_that_with_no_outer_waters_kJ_per_mol": -58.7}], "the_first_cluster's_B3LYP-D4_atoms_Å": "Ni 0.000 0.000 0.000; F 1.754 -0.497 -0.892; F -0.312 -1.930 0.607; O 0.216 2.033 -0.622; O -1.824 0.475 0.880; O -0.954 -0.398 -1.835; O 1.027 0.390 1.796; H 1.023 2.088 -1.196; H 0.408 2.583 0.174; H -2.490 0.791 0.231; H -1.813 1.087 1.656; H -0.960 -1.359 -2.009; H -1.891 -0.097 -1.817; H 1.896 -0.083 1.745; H 0.547 0.012 2.585; O 1.727 -4.880 -0.576; H 0.981 -4.409 -1.012; H 1.435 -5.802 -0.511; O 3.264 -1.060 1.179; H 2.844 -0.885 0.299; H 2.863 -1.921 1.439; O 1.648 -2.545 4.402; H 1.721 -2.894 3.483; H 2.529 -2.197 4.607; O -2.022 -2.272 2.586; H -2.845 -1.804 2.380; H -1.456 -2.153 1.782; O -3.284 0.989 -1.383; H -2.937 1.865 -1.690; H -4.218 0.948 -1.636; O 1.660 -3.274 1.730; H 0.909 -2.747 1.360; H 1.796 -3.973 1.053; O -1.861 3.188 -2.041; H -1.094 2.841 -1.524; H -2.103 4.019 -1.605; O -0.278 -0.599 3.929; H -0.974 -1.176 3.530; H 0.417 -1.235 4.224; O 0.696 3.059 1.884; H 1.042 2.138 1.988; H 1.411 3.654 2.156; O -0.405 -3.289 -1.601; H -1.205 -3.835 -1.642; H -0.435 -2.845 -0.713; O -1.556 1.942 3.180; H -0.817 2.510 2.878; H -1.115 1.204 3.643; O 2.393 1.647 -2.183; H 3.227 2.009 -1.849; H 2.291 0.760 -1.741"}], "run_times": ["a search by a learned potential (OrbMol-v2, with a cheap continuum), with single points by B3LYP-D4 in C-PCM water in PySCF, 3 runs (3 to 17 atoms): 18 to 230 s each on 8 vCPUs (AMD EPYC).", "relaxation of the likeliest forms by B3LYP-D4 in C-PCM water, in PySCF, 3 runs (15 to 17 atoms): 215 to 601 s each on 8 vCPUs (AMD EPYC, Intel Xeon).", "a search by a learned potential (OrbMol-v2, with a cheap continuum), with single points and forces by B3LYP-D4 in C-PCM water in PySCF, 2 runs (15 to 17 atoms): 198 to 226 s each on 8 vCPUs (AMD EPYC).", "relaxation of the likeliest forms by B3LYP-D4 in C-PCM water, in PySCF (3 atoms): 17 s on 4 vCPUs (AMD EPYC).", "vibrations by B3LYP-D4 in C-PCM water, in PySCF (3 atoms): 5 s on 4 vCPUs (AMD EPYC).", "def2-TZVPD single points in PySCF, in four functionals in SMD water, and in ωB97M-V also in C-PCM and a vacuum, 9 runs (1 to 17 atoms): 8 to 551 s each on 4 vCPUs (AMD EPYC).", "vibrations by B3LYP-D4 in C-PCM water, in PySCF, 3 runs (12 to 17 atoms): 151 to 356 s each on 16 vCPUs (AMD EPYC, Intel Xeon).", "a search of outer waters by a learned potential (OrbMol-v2, with a cheap continuum), 5 runs (37 to 53 atoms): 409 to 1,072 s each on 32 vCPUs (AMD EPYC, Intel Xeon).", "relaxation with outer waters by B3LYP-D4 in C-PCM water, in PySCF, 5 runs (37 to 53 atoms): 219 to 901 s each on 16 vCPUs (AMD EPYC, Intel Xeon).", "vibrations with outer waters by B3LYP-D4 in C-PCM water, in PySCF, 9 runs (37 to 53 atoms): 590 to 1,754 s each on 32 vCPUs (AMD EPYC, Intel Xeon).", "def2-TZVPD single points in PySCF, in three functionals in SMD water, 2 runs (51 to 53 atoms): 1,132 to 1,465 s each on 16 vCPUs (AMD EPYC).", "single point by B3LYP-D4 in C-PCM water, in PySCF (1 atoms): 10 s on 4 vCPUs (AMD EPYC).", "def2-TZVPD single points in PySCF, in three functionals in SMD water, 3 runs (37 atoms): 510 to 528 s each on 8 vCPUs (AMD EPYC)."]}